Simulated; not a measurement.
{"formula": "NiVAsO6", "space_group": "P-31c", "property": "lattice thermal conductivity", "of": {"temperature_K": 300}, "method": {"name": "harmonic phonons by finite displacements in r²SCAN+U", "program": "Our DFT code for the forces and phonopy 4.13 for the interpolation, with our own scripts for the force constants and sums", "known_error": "In our tests of r²SCAN, 11 of 136 crystals with a measured structure had an imaginary mode, and in 7 crystals whose lowest mode was at 20i to 73i cm⁻¹, VASP's lay within 9 cm⁻¹ of it."}, "notes": ["The remaining notes are on the crystal's structure and ground state.", "In our tests on oxides of divalent Mn or Ni, the gap in r²SCAN with a U was mostly too narrow, by up to 1.8 eV.", "r²SCAN+U can choose the wrong magnetic order, or give one to a crystal that really has none."], "caution": "Some of these results are doubtful; see the notes after them.", "structure": {"cell": {"a": 4.83, "c": 8.784}, "sites": [["Ni", "2b", 0, 0, 0], ["V", "2c", "1/3", "2/3", 0.25], ["As", "2d", "2/3", "1/3", 0.25], ["O", "12i", 0.007, 0.3633, 0.6356]], "relaxed_in": "r²SCAN+U (U = 2.4 eV on Ni and 1 eV on V)", "starting_structure": "a calculated one from the Alexandria database"}, "values": {"conductivity_W_per_m_K": null}, "ground_state": {"method": "r²SCAN+U", "program": "our DFT code", "energy_above_hull_meV_per_atom": 76, "magnetic_order": "antiferromagnetic"}, "notes_on_the_results": {"notes": ["No conductivity was calculated, since the Boltzmann equation needs every phonon to be real.", "There are imaginary modes at 1 of the 4 wavevectors that were calculated. The lowest calculated mode is 72i cm⁻¹ at Γ. It has 48% of its kinetic energy on V and 46% on As, and moves the atoms mostly along c. V moves furthest. So the crystal would distort at 0 K, unless zero-point motion prevents it. Heat can make such a structure stable, which harmonic phonons can't show."]}, "run_times": {"this_property": ["Our DFT code, r²SCAN+U single point, 48 runs (spin-polarised): from 21 s (18 atoms, 192 k-points) to 4.8 min (36 atoms, 96 k-points) on 16 vCPUs, summing to 70 min.", "Our DFT code, PBEsol+U single point (18 atoms, 75 k-points, spin-polarised): 8 s on 4 vCPUs (AMD EPYC).", "Our DFT code, PBEsol+U single point (18 atoms, 320 k-points, spin-polarised): 16 s on 16 vCPUs (Intel Xeon).", "Our DFT code, PBEsol+U relaxation (18 atoms, 75 k-points, spin-polarised, 5 steps): 5 s on 16 vCPUs (AMD EPYC).", "Our DFT code, PBEsol+U single point with band energies, 2 runs (18 atoms, 320 k-points, spin-polarised): 8 s (bands at 25 k-points) and 23 s (bands at 101 k-points) on 16 vCPUs.", "Our DFT code, PBEsol+U DFPT permittivity and Born charges with their ground state (18 atoms, 108 k-points, further k-points of its own for the field's response, spin-polarised): 48 s on 16 vCPUs (AMD EPYC).", "phonopy, phonon spectrum and thermal properties from given force constants (18 atoms): 7 s on 4 vCPUs (AMD EPYC).", "phonopy, phonon density of states from given force constants (18 atoms): 4 s on 4 vCPUs (AMD EPYC).", "Together these used 19 vCPU-hours."]}}